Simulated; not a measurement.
{"formula": "AgCu2PS4", "space_group": "Pmn2_1", "property": "point defect", "of": {"defect": "Zn on Cu's site"}, "method": {"name": "HSE06 supercell at one k-point, with the atoms held where r²SCAN left them after a search in PBEsol, and corrected for its size", "program": "VASP 6.6.1, with our DFT code for the band gap and the permittivities, and pydefect 0.10.1 for the correction", "known_error": "Twenty donors' levels were 0.13 eV from measured ones on average, but the eight deeper than 0.1 eV were 0.3 off and the worst 1.2."}, "notes": ["Charges from +1 to −1 were calculated, in a supercell of 64 atoms whose images lie 11.6 Å apart. There, at one mean-value k-point, away from Γ, VASP relaxed ten defect structures with PBEsol, and then, with r²SCAN, the best at each charge that the defect held. A relaxation stops, often at its first step in the second functional, once it is predicted to gain under 4 meV more in the first or 8 meV in the second, and that gain is counted. One that runs out of steps may have up to 50 meV left. The size correction (after Kumagai and Oba) uses a static permittivity of 9.3 to 9.8 by axis.", "Only the nearest neighbours are listed, so longer bonds may be left out.", "The remaining notes are on the crystal's structure and ground state.", "r²SCAN puts Cu's and Ag's filled d levels too high, so such a compound's gap is typically 0.6 to 1.1 eV too narrow, and can close."], "caution": "Some of these results are doubtful; see the notes after them.", "structure": {"cell": {"a": 7.634, "b": 6.267, "c": 6.176}, "sites": [["Ag", "2a", 0, 0.1481, 0], ["Cu", "4b", 0.2486, 0.3189, 0.501], ["P", "2a", 0, 0.813, 0.5087], ["S", "2a", 0, 0.1344, 0.5936], ["S", "2a", 0, 0.7789, 0.1741], ["S", "4b", 0.2204, 0.6624, 0.6334]], "relaxed_in": "r²SCAN", "starting_structure": "a calculated one from the Materials Project"}, "values": {"host_band_gap_eV": 2.42, "stable_charges": [1, -1], "further_charges_may_be_stable": true, "transition_levels": [{"charges": "+1/-1", "above_valence_band_eV": 1.99, "below_conduction_band_eV": 0.44}]}, "ground_state": {"method": "r²SCAN", "program": "our DFT code", "energy_above_hull_meV_per_atom": 0, "magnetic_order": "none"}, "notes_on_the_results": {"notes": ["VASP then ran HSE06 on four of the defect's structures and on the perfect cell, with the atoms held. Those are the states that were stable in r²SCAN or might become so, and the hybrid hasn't tested any other charge. The valence-band top is the perfect cell's highest level, moved by r²SCAN's step from its k-point to the true top, and the gap of 2.4 eV is HSE06's by our DFT code.", "As the Fermi level rises through the gap, the defect's charge goes from +1 to −1. (+1/−1) lies 1.99 eV above the valence-band top and 0.44 eV below the conduction-band bottom. It takes more than one electron at once, but there the charge 0 lies 0.05 eV higher, so near that a negative U isn't shown.", "Counting from the valence-band top, the study from r²SCAN's energies, in the same gap, has (+1/0) at 1.76 eV; (0/−1) unsettled at 2.02 eV. That study's energy at a charge of 0 isn't plain r²SCAN's, whose self-interaction tends to spread a carrier. The trapped electron's energy is taken from its orbital, as calculated in the same structure without that carrier. Not all of that study's levels are settled.", "At a charge of +1, it has 4 S at 2.34 to 2.38 Å, where Cu had 4 S at 2.28 to 2.31 Å. At a charge of −1, it has 4 S at 2.18 to 2.42 Å, where Cu had 4 S at 2.28 to 2.31 Å, and one S atom has moved 0.8 Å off its site.", "With self-interaction taken out, the study in r²SCAN traps an electron 0.66 eV from the conduction-band bottom, at a charge of 0. Methods can differ by half an eV or more on such a carrier, even on one structure.", "HSE06 often makes so wide a gap too narrow, by a few tenths of an eV or, in the widest, by over 2 eV, so levels may lie further from one edge or both than is given, and one just inside the true gap may be missed."]}, "run_times": {"this_property": ["Our DFT code, r²SCAN single point (16 atoms, 36 k-points): 14 s on 4 vCPUs (AMD EPYC).", "Our DFT code, HSE06 single point with band energies (16 atoms, 36 k-points, bands at 4 k-points): 96 s on 16 vCPUs (AMD EPYC).", "Our DFT code, r²SCAN single point with band energies (16 atoms, 64 k-points, bands at 4 k-points): 18 s on 4 vCPUs (AMD EPYC).", "Our DFT code, r²SCAN DFPT Γ-point phonons, permittivity and Born charges with their ground state (16 atoms, 54 k-points, 54-point k-mesh for the density and further k-points of its own for the field's response): 81 s on 16 vCPUs (AMD EPYC).", "pydefect, finite-size charge corrections, 19 runs: 2 to 3 s each on 4 vCPUs, summing to 43 s.", "Its runs, timed or not, include those on the perfect crystal, and the semilocal search for the defect's structures."]}}